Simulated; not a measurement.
{"formula": "FeNi2Rh5", "space_group": "I4/mmm", "property": "optical response and colour of a metal", "method": {"name": "r²SCAN", "program": "dft", "known_error": "In our tests on 21 metals, its reflectance near 633 nm missed the measured one by 4 percentage points in the median, but by 19 to 28 in copper, TiN and AuAl₂, and in an earlier test by 38 in VN."}, "notes": ["The spectrum is that of independent particles, without local fields or spin–orbit coupling. The free electrons' damping isn't calculated, but taken as 0.1 eV. The transitions between bands are smeared by 0.1 eV, and their lifetimes, which would smooth peaks and dips, are left out.", "A reflectance is a flat surface's at normal incidence, and the colour is that of its mirror reflection in daylight. They and ε are means over polarisations. The film is free-standing and has that mean ε, and the sunlight is AM1.5G. The sphere is far smaller than the wavelength, and a value for a range is a mean over photon energy.", "These are the figures of the magnetic order that is given, and can change much with that order. The plasma energy and colour can be far off if the moments are false.", "The lowest plasmon is taken as the first energy at which ε₁ rises through zero with an ε₂ under 2, or under 5 if that zero is sharp. The strongest peak of energy loss can lie far higher. Over 8 eV ε₁ often grazes zero, so the plasmon can be many eV wide, and another zero could have counted. Its energy hasn't been tested against measurement.", "The remaining notes are on the crystal's structure and ground state.", "r²SCAN puts the magnetic metals Cr, Fe and Co too low in energy beside many of their compounds, so one that has been made can seem unstable, most of all where that element is among its competing phases.", "r²SCAN can give a metal moments that are too large, or that the real one lacks, and can choose the wrong order."], "structure": {"cell": {"a": 3.747, "c": 14.722}, "sites": [["Fe", "2a", 0, 0, 0], ["Ni", "4e", 0, 0, 0.2507], ["Rh", "2b", 0, 0, 0.5], ["Rh", "8g", 0, 0.5, 0.129]], "relaxed_in": "r²SCAN", "starting_structure": "a calculated one from the Alexandria database"}, "values": {"unscreened_plasma_energy_of_free_electrons_eV": 5.2, "least_unscreened_plasma_energy_over_polarisations_eV": 4.81, "polarisation_of_plasmon_and_onset": "across c", "lowest_plasmon_eV": 8.75, "interband_onset_eV": null, "reflectance_percent": {"450 nm": 71, "550 nm": 74, "633 nm": 75, "650 nm": 75}, "permittivity_at_633_nm": {"ε1": -23, "ε2": 33}, "interband_ε2": {"0.5 eV": 192, "0.75 eV": 109, "1 eV": 73, "1.25 eV": 53, "1.5 eV": 45, "2 eV": 32, "3 eV": 15, "5 eV": 5.1}, "plasmonic_quality_−ε1/ε2_at_633_nm": 0.68, "colour_CIELAB": {"L*": 89, "a*": 0, "b*": 2, "C*": 2}, "sunlight_absorbed_by_an_opaque_piece_percent": 24, "daylight_through_a_10_nm_film_percent": 12, "width_of_hyperbolic_range_eV": 0.0, "absorption_of_a_small_sphere_in_water_um2_per_um3": {"400 to 700 nm": 8.7, "700 to 1350 nm": 2.3}, "mean_interband_ε2_from_800_to_2500_nm": 85}, "ground_state": {"method": "r²SCAN", "program": "dft", "energy_above_hull_meV_per_atom": 43, "magnetic_order": "ferromagnetic"}, "notes_on_the_results": {"notes": ["The free electrons' plasma energy is 5.20 eV (5.4 across c and 4.8 along c). The plasmon is given for light polarised across c, where the crystal conducts best. With the transitions between bands, the lowest plasmon lies at 8.75 eV, where that polarisation's ε₁ rises through zero and ε₂, with the free electrons' part, is 1.8.", "For light polarised across c, the ε₂ of the transitions between bands is already over 1 at 0.3 eV, the lowest energy that is looked at, so no onset is given. A clear window, in which it stays under 1 just above the plasmon, is looked for only where the plasmon lies under 5 eV.", "The absorption of a small sphere of it in water has no strong, clear peak between 0.5 and 5 eV, but rises to 98 μm² per μm³ by 5 eV. The sphere's plasmon needs ε₁ near −3.5 and a small ε₂."]}, "run_times": {"this_property": ["r²SCAN single point with independent-particle optics (8 atoms, 1,125 k-points, 148 bands, k·p interpolation between the k-points, spin-polarised): 3.6 min on 4 vCPUs (AMD EPYC)."]}}